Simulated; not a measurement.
{"formula": "Mo3CrB4", "space_group": "Amm2", "property": "magnetocrystalline anisotropy and orbital moments", "method": {"name": "r²SCAN with spin–orbit coupling, in the projected form, by second variation, summed by tetrahedra", "program": "dft", "known_error": "On 20 ferromagnetic metals in our tests, given their measured structures and orders, it had the measured easy direction for 16 and the anisotropy constant within a factor of two for 10, but another order can reverse its sign. r²SCAN has no unique form for spins that can tilt. On 60 random magnets with small cells, in the DFT code but with smearing, older PAW data and coarser k-meshes, the spin–orbit part in its multicollinear form, which we trust less, differed from the projected form's by a median of 21%, and had the other sign for 6. In the projected form, second variation came within 10% of self-consistent runs for 56 of the 58 of those that had both."}, "notes": ["The anisotropy is for 0 K, and includes the dipolar energy. We haven't tested the orbital moments against measurements.", "An element's sites are numbered as they come in the structure.", "The remaining notes are on the crystal's structure and ground state.", "r²SCAN puts the magnetic metals Cr, Fe and Co too low in energy beside many of their compounds, so one that has been made can seem unstable, most of all where that element is among its competing phases.", "r²SCAN can give a metal moments that are too large, or that the real one lacks, and can choose the wrong order."], "caution": "Some of these results are doubtful; see the notes after them.", "structure": {"cell": {"a": 6.07, "b": 3.147, "c": 8.341}, "sites": [["Mo", "2a", 0, 0, 0], ["Mo", "4c", 0.254, 0, 0.2899], ["Cr", "2b", 0.5, 0, 0.0044], ["B", "2a", 0, 0, 0.7053], ["B", "2b", 0.5, 0, 0.7014], ["B", "4c", 0.2577, 0, 0.5803]], "relaxed_in": "r²SCAN", "starting_structure": "a calculated one, made by putting other elements into a structure from the Materials Project or the Crystallography Open Database and relaxing it with the learned potential PET-OMat"}, "values": {"anisotropy_constant_MJ_per_m3": 0.031, "anisotropy_energy_meV_per_magnetic_atom": 0.016, "easy_axis": "a", "hard_axis": "b", "direction_is_clear_of_the_k_point_error": false, "spin_magnetisation_T": 0.25, "orbital_moments_μB": {"spins along a": {"Cr": 0.006}, "spins along c": {"Cr": 0.005}}}, "ground_state": {"method": "r²SCAN", "program": "dft", "energy_above_hull_meV_per_atom": 27, "magnetic_order": "ferromagnetic"}, "notes_on_the_results": {"notes": ["Spin–orbit coupling is added to the collinear state by second variation. In r²SCAN the spin moments within atomic spheres are Mo1 −0.07, Cr 1.80 μB.", "The easiest direction comes out as a. Spins along c cost 0.0156 meV per magnetic atom more, and along b, the hardest, 0.1730. The barrier between the first two is K = 0.0314 MJ/m³, to within about 0.0316 from the k-points and how they are summed. K is too near its error, so which direction is easier isn't settled.", "In meV per magnetic atom, the energy along c less that along a is made of −0.0035 from spin–orbit coupling in second variation with smearing, +0.0287 from removing the smearing and −0.0096 from the dipolar fields between the atoms (without a sample's shape). Half the change in each element's spin–orbit energy is Mo +0.0199, Cr −0.0242, B −0.0001. That splits what two elements cause together equally between them, and would add up to the first part if second order were exact. The shares leave out what removing the smearing adds, so they are at best a rough guide to which element causes the anisotropy.", "Orbital moments are means over a site's atoms, projected on orthogonalised (Löwdin) atomic orbitals, in second variation, and positive where parallel to the atom's spin.", "The anisotropy field 2|K|/M would be 0.310 T and the hardness 0.78, but no field, magnetic hardness or energy product is given as a value, since K's sign isn't settled.", "The elements' parts nearly cancel, so second variation may be far off a self-consistent result.", "The dipolar part is summed over the spin density of the run without spin–orbit coupling. It leaves out each atom's field on itself, taking an atom to be all the points that lie nearest to it. With touching spheres as the atoms, it would be −0.0098 meV per magnetic atom, in place of −0.0096.", "In its projected form, r²SCAN sees the spin density only along the direction that is being tested, so a tilt of the spins away from that direction has no exchange field.", "The finest k-mesh has 17,496 points. The directions' energies are summed on it by tetrahedra, which have no smearing but converge more slowly with the k-mesh. The density, the spin and orbital moments and the elements' shares have a Gaussian smearing of 0.1 eV. The PAW data and the cutoff, of 528 eV, are the defaults of the DFT code.", "The remaining notes are on the crystal's structure and ground state.", "Another structure of this formula, one from OQMD in space group Imm2, lies 15 meV per atom below the crystal."]}, "run_times": {"this_property": ["r²SCAN single point (8 atoms, 648 k-points, spin-polarised): 30 s on 4 vCPUs (Intel Xeon).", "NumPy and SciPy, dipolar sum over the spin density: 2 s on 4 vCPUs (Intel Xeon).", "r²SCAN single point with force-theorem magnetic anisotropy, continued from the converged state, 2 runs (8 atoms, 648 k-points, spin-polarised): 4.4 min (5,184-point k-mesh for the non-self-consistent bands) and 15 min (17,496-point k-mesh for the non-self-consistent bands) on 4 vCPUs (Intel Xeon).", "Together these used 78 vCPU-minutes."]}}